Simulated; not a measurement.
{"formula": "Rh2Ge3Se3", "space_group": "R-3", "property": "effective masses", "method": {"name": "r²SCAN without spin–orbit coupling or phonons, as the bare bands' conductivity masses, averaged over each edge's carriers at 300 K", "program": "The DFT code and BoltzTraP2 26.3.1", "known_error": "We have no test on the edges of a gap that may lie between d levels, whose masses depend strongly on the functional."}, "notes": ["A carrier's mass is the harmonic mean over directions.", "The distance to the next band is the least at one k-point, among the states within 0.1 eV of the edge."], "structure": {"cell": {"a": 12.125, "c": 14.93}, "sites": [["Rh", "6c", 0, 0, 0.2469], ["Rh", "18f", 0.0011, 0.4973, 0.2491], ["Ge", "18f", 0.0106, 0.174, 0.8391], ["Ge", "18f", 0.0587, 0.6036, 0.106], ["Se", "18f", 0.0242, 0.1866, 0.3338], ["Se", "18f", 0.0509, 0.597, 0.5966]], "relaxed_in": "r²SCAN", "starting_structure": "a calculated one from the Materials Project"}, "values": {"electron_mass_mₑ": 1.2, "electron_masses_by_direction_mₑ": {"in the ab plane": 1.2, "along c": 1.2}, "electron_density_of_states_mass_mₑ": 4.2, "effective_density_of_conduction_states_at_300_K_per_cm3": 2.2e+20, "conduction_bottom_at": "Γ", "distance_to_the_next_conduction_band_eV": 0.0, "hole_mass_mₑ": 0.23, "hole_density_of_states_mass_mₑ": 0.21, "effective_density_of_valence_states_at_300_K_per_cm3": 2.4e+18, "valence_top_at": "Γ", "distance_to_the_next_valence_band_eV": 0.92}, "ground_state": {"method": "r²SCAN", "program": "dft", "energy_above_hull_meV_per_atom": 0, "magnetic_order": "none"}, "notes_on_the_results": {"notes": ["Two bands meet at the conduction bottom.", "The remaining notes are on the crystal's structure and ground state.", "At its size, the gap in r²SCAN is typically 20 to 40% too narrow, by our tests, and can be under half the real one."]}, "run_times": {"this_property": ["r²SCAN single point with band energies, 7 runs (32 atoms, 54 k-points): from 14 s (bands at 1 k-point) to 2.5 min (bands at 270 k-points) on 16 vCPUs (AMD EPYC), summing to 11 min.", "BoltzTraP2, band interpolation and Boltzmann transport (32 atoms, 9 bands, 678 irreducible k-points): 13 s on 4 vCPUs (AMD EPYC).", "Together these used 3.0 vCPU-hours."]}}